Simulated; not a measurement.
{"property": "capture of carriers at a defect's level", "host": "bixbyite Sc₂O₃", "formula": "Sc2O3", "space_group": "Ia-3", "defect": "Zr on a site of Sc", "symbol": "Zr_Sc", "level": "(+1/0)", "series": ["Capture at the levels of Zr_Sc in bixbyite Sc₂O₃", "Capture at the (+1/0) level of Zr_Sc in bixbyite Sc₂O₃, alone and with a neighbouring defect", "Capture at the (+1/0) level of defects on a site of Sc in bixbyite Sc₂O₃", "Capture at the (+1/0) level of Zr on a cation's site, in several hosts"], "method": "Every value is calculated by DFT, and not measured, in our plane-wave PAW DFT code. Each is under its method's name: the screened hybrid HSE06; DD-r²SCAN, which is r²SCAN with a share of 1/ε∞ = 0.235 of unscreened exact exchange; the middle-range hybrid HISS; or plain r²SCAN, whose gap is too narrow. The cell has 160 sites, on r²SCAN's lattice, with one mean-value k-point and smooth cutoffs centred on 510 eV (HSE06 and HISS) and 540 eV (DD-r²SCAN and r²SCAN). Each charge's start came from a search of many sites, shapes and spins in r²SCAN and HSE06, on an earlier build. HSE06 relaxed those starts. To find two states that a downhill path joins, one charge's structure is then given the other charge and relaxed. Each method relaxed both states at those spins, and followed each along the line through the minima, with closed shells kept unpolarised. Lower electronic states were searched for at both minima's structures, and not at the other points. The points take a looser SCF tolerance than the default, which moved a test's energy by under 0.2 meV. Where the carrier leaves its orbital on the defect, the difference of the two curves is extended as a straight line. Levels have Kumagai and Oba's correction (Phys. Rev. B 89, 195205), and count from that method's own band edges. The ions beyond the cell are added, as a second vibration that a point charge displaces, to the relaxation energies, Huang–Rhys factors, light, barriers and cross-sections. Cross-sections follow Alkauskas, Yan and Van de Walle (Phys. Rev. B 90, 075202), on each method's anharmonic curves. All take HSE06's electron–phonon coupling with the bands within 26 meV of the edge, uncorrected for the cell's charge, and a point charge's Sommerfeld factor at HSE06's harmonic mean mass. That analysis is by our own code. There is no spin–orbit coupling, dispersion term, vibrational entropy or narrowing of the gap by vibrations.", "lab_check": {"result": "This kind missed most of the marks that were set before it was compared with measurements. Only its levels passed. The figures are HSE06's, mostly for Si, Ge and GaN, and no gate oxide or silicon nitride was checked.", "levels": "Passed in HSE06 and DD-r²SCAN, and missed in the other two. 55 of 57 were found, and missed by 0.13 eV on average (10% of the gap), and by up to 0.67. DD-r²SCAN's missed by 0.13, HISS's by 0.18 and r²SCAN's by 0.28. Differences within a host missed by 0.14 eV, which is 90% of their mean size, though those over 0.2 eV had the right sign in 93% of pairs. The only three in oxides (Ga₂O₃ and ZnO) were all about 0.4 eV too shallow (34 to 71% of their depth). HSE06's gaps of GaN and AlN are 8% too narrow, and the other hybrids' 5 to 16% too wide. Oxides' gaps may be further off.", "relaxation_energies": "Missed. 20 were too large by 0.17 eV on average (53% of the measured mean), as an offset and not a factor, and the other hybrids' were larger still. In GaN about 0.07 eV of that comes from how the measured ones are defined. Changes within a host were good to 28%, and those over 0.1 eV had the right sign in 96% of pairs. Ten phonon energies were 37% too low, largely as they leave out the ions beyond the cell.", "light": "Missed. All 16 energies were too low, by 0.45 eV on average (17%; DD-r²SCAN's missed by 12% and HISS's by 11%) and by up to 1.3 in ZnO, though changes over 0.2 eV within a host all had the right sign. Ten widths in GaN were within 11% on average, but their order was unreliable.", "cross_sections": "Missed badly. 30 of 44 got a value. The 16 that release under three times their relaxation energy were off by a median factor of 10, and by up to 10⁵. The other 14 were off by a median factor of about 6,000, and by up to 10¹⁰ or more, nearly all too low, as were all 7 at attractive centres.", "barriers": "Missed. The cross-sections' own had a value for only 11, which missed by 0.02 eV on average, or as much as their size. Of the 16 classical barriers on the curves, 8 were under 0.1 eV, and the rest were 0.12 to 2.3 eV. So a high barrier or a small cross-section here doesn't show that the real capture is slow."}, "known_error": "A random sample, of 69 levels of 25 defects, was repeated in HSE06 in a cell about twice as large, at one k-point. In gaps over 2 eV the levels moved by 0.3% of the gap on average, the relaxation energies by 1.5% of their mean and the barriers by 5% of theirs. In narrower gaps those were 1.3%, 7% and 27%, the last mostly in a few cases. Cross-sections typically moved under twofold, but at worst by over 10⁵ (in Ge). By the later, fuller set of those repeats, about one in nine distances between the minima, and one in seven Huang–Rhys factors, moved by 10% or more. Searching 26 crossings in all coordinates changed their barriers by about 20% of their mean, and lowered 5 by over 0.1 eV. In a small cell, VASP's HSE06 repeated 172 sums of the two relaxation energies to 0.3% of their mean in the wider gaps, and to 0.5% in the narrower. In one more it ended in another electronic state, and was 55% higher. A barrier that rests on an extended curve is rough. Searching 61 defects again, with three times the random moves, found a lower state at 7 of their 183 stable charges (4%).", "definitions": "Q is the mass-weighted distance along the straight line from the higher charge's minimum (x = 0) to the lower's (x = 1). A charge's relaxation energy is its energy at the other's structure above its own minimum. Its phonon energy is from the cell's curvature along Q about that minimum, and its Huang–Rhys factor counts the phonons in its relaxation. A barrier on the curves is the least classical energy at which the two states meet, with the carrier at its band's edge. Tunnelling or a crossing off the line can make a real activation energy far lower, and a repulsive centre's field adds to it. Marcus's is (released − λ)²/4λ, for the mean relaxation energy λ, where the two are within twofold. A capture is inverted if it releases more than the final charge's relaxation energy. Light's energies are vertical ones, between the level and that band's edge. They're given where they lie in the gap and both charges keep the carrier on the defect, and don't show that it glows. A width is at half height, for a Gaussian. It takes one vibration along the line for all those in the cell, and so is narrower than they would give wherever soft and stiff ones both take part. A cross-section is for direct capture by many phonons alone, into one final structure, and is the coefficient over √(3kT/m), with the density-of-states mass. It leaves out capture through excited or hydrogen-like states, other vibrations, Auger capture and light, so a real one can be far larger. The carrier is taken to be in its band, though many oxides trap holes by themselves. A host's atom between the sites, with an empty site beside it, has sometimes just swung aside by about 1 Å, with its bonds whole. A small v is a vacancy.", "notes_with_values_in_HSE06_unless_they_name_another_method": ["Some of these results are doubtful; see the notes after them."], "band_gap_eV": {"HSE06": 5.71, "DD-r²SCAN": 6.71, "HISS": 6.65, "r²SCAN": 4.44}, "level_above_valence_band_eV": {"HSE06": 5.24, "DD-r²SCAN": 5.8, "HISS": 5.97, "r²SCAN": 4.38}, "distance_between_the_minima_u½Å": {"HSE06": 2.35, "DD-r²SCAN": 2.42, "HISS": 2.41, "r²SCAN": 2.24}, "longest_move_of_an_atom_Å": {"HSE06": 0.16, "DD-r²SCAN": 0.17, "HISS": 0.17, "r²SCAN": 0.15}, "part_of_each_relaxation_energy_from_ions_beyond_the_cell_eV": 0.29, "states": [{"charge": 1, "net_spin_μB": 0, "structure_in_HSE06": "One Zr lies on a 6-fold site of Sc, with 6 O at 2.07 to 2.14 Å.", "relaxation_energy_eV": {"HSE06": 1.35, "DD-r²SCAN": 1.42, "HISS": 1.46, "r²SCAN": 1.21}, "phonon_energy_meV": {"HSE06": 41, "DD-r²SCAN": 41, "HISS": 42, "r²SCAN": 40}, "Huang_Rhys_factor": {"HSE06": 29.0, "DD-r²SCAN": 31.0, "HISS": 32.0, "r²SCAN": 27.0}}, {"charge": 0, "net_spin_μB": 1, "structure_in_HSE06": "One Zr lies on a 6-fold site of Sc, with 6 O at 2.07 to 2.22 Å.", "relaxation_is_a_rough_one_from_an_extended_curve_in": "HSE06, DD-r²SCAN, HISS and r²SCAN", "relaxation_energy_eV": {"HSE06": 1.2, "DD-r²SCAN": 1.19, "HISS": 1.21, "r²SCAN": 0.9}, "phonon_energy_meV": {"HSE06": 38, "DD-r²SCAN": 39, "HISS": 40, "r²SCAN": 36}, "Huang_Rhys_factor": {"HSE06": 27.0, "DD-r²SCAN": 26.0, "HISS": 27.0, "r²SCAN": 20.0}}], "electron_capture": {"reaction": "Zr_Sc(+1) + e⁻ → Zr_Sc(0)", "centre": "attractive", "energy_released_eV": {"HSE06": 0.47, "DD-r²SCAN": 0.91, "HISS": 0.69, "r²SCAN": 0.06}, "barrier_rests_on_an_extended_curve_in": "HSE06, DD-r²SCAN, HISS and r²SCAN", "barrier_on_the_curves_eV": {"DD-r²SCAN": 0.02, "HISS": 0.07}, "Marcus's_barrier_eV": {"HSE06": 0.13, "DD-r²SCAN": 0.03, "HISS": 0.08, "r²SCAN": 0.24}, "absorbed_light_that_frees_the_carrier_eV": {"HSE06": 1.82, "DD-r²SCAN": 2.34, "HISS": 2.15, "r²SCAN": 1.27}, "doubts_on_the_cross_section": "An attractive centre often captures much faster through its hydrogen-like states.", "direct_multiphonon_cross_section_at_300_K_cm²": {"HSE06": 9.6e-16, "DD-r²SCAN": 3.8e-14, "HISS": 6.2e-15, "r²SCAN": 1.2e-17}, "its_range_among_the_hybrids_in_decades": 1.6, "in_HSE06": {"coupling_eV_per_u½Å": 0.022, "coupling_taken_at": "Zr_Sc(0)", "Sommerfeld_factor_at_300_K": 11.0, "coefficient_at_300_K_cm³_per_s": 1.1e-08, "cross_section_cm²": {"150 K": 5.2e-16, "450 K": 1.5e-15}, "its_activation_energy_near_300_K_eV": 0.03}}, "hole_capture": {"reaction": "Zr_Sc(0) + h⁺ → Zr_Sc(+1)", "centre": "neutral", "energy_released_eV": {"HSE06": 5.24, "DD-r²SCAN": 5.8, "HISS": 5.97, "r²SCAN": 4.38}, "barrier_on_the_curves_eV": {"HSE06": "over 2.5", "DD-r²SCAN": "over 2.5", "HISS": "over 2.5"}, "Marcus's_barrier_eV": {"HSE06": "over 2.5", "DD-r²SCAN": "over 2.5", "HISS": "over 2.5", "r²SCAN": "over 2.5"}, "emitted_light_eV": {"HSE06": 3.89, "DD-r²SCAN": 4.37, "HISS": 4.51, "r²SCAN": 3.17}, "its_width_at_0_K_eV": {"HSE06": 0.62, "DD-r²SCAN": 0.63, "HISS": 0.64, "r²SCAN": 0.6}, "doubts_on_the_cross_section": "In HSE06 the capture releases over three times its relaxation energy, where one vibration gives far too little, and other routes usually take over.", "direct_multiphonon_cross_section_at_300_K_cm²": {"HSE06": "under 1e-24", "DD-r²SCAN": "under 1e-24", "HISS": "under 1e-24", "r²SCAN": "under 1e-24"}, "in_HSE06": {"coupling_eV_per_u½Å": 0.0089, "coupling_taken_at": "Zr_Sc(0)", "Sommerfeld_factor_at_300_K": 1.0}}, "agreement_between_methods": {"the_level_lies": {"in the gap's upper half": "HSE06, DD-r²SCAN, HISS and r²SCAN"}, "the_lower_barrier_on_the_curves_is": {"the electron's": "HSE06, DD-r²SCAN, HISS and r²SCAN"}, "the_electron's_capture_is": {"not inverted": "HSE06, DD-r²SCAN, HISS and r²SCAN"}, "the_hole's_capture_is": {"inverted": "HSE06, DD-r²SCAN, HISS and r²SCAN"}, "range_of_λ_among_the_hybrids_as_percent_of_its_mean": 5}, "atoms_in_HSE06": {"orbital_that_takes_the_carrier": "By Löwdin's projections at x = 0.5 and one k-point, which can make like atoms differ, it has 32% on Zr1 (mostly d), 16% on Sc4 (mostly d), 16% on Sc5 (mostly d) and 9% on Sc3 (mostly d), and 3% on the half of the atoms that is furthest from the defect.", "bonds_and_near_distances_that_change_most_Å_from_+1_to_0": ["Zr1–Sc4 3.78 → 3.54", "Zr1–Sc5 3.79 → 3.55", "O3–Zr1 2.077 → 2.222", "O9–Sc5 2.094 → 2.218", "Sc4–O8 2.111 → 2.220", "Sc2–O2 2.151 → 2.057", "Sc1–O4 2.165 → 2.072", "Sc6–O7 2.120 → 2.054"], "columns": "atom | place at x = 0, in Å from the defect's middle | move to x = 1, in Å | moments at x = 0 and 1, in μB | Bader charges likewise", "nearest_atoms": ["Zr1 | 0.00 0.00 0.00 | -0.09 -0.05 0.11 | 0.00 0.30 | 2.68 2.38", "O1 | -1.06 -1.52 -0.92 | 0.00 -0.01 -0.05 | 0.00 0.02 | -1.42 -1.44", "O2 | 1.06 -1.52 0.92 | 0.13 -0.01 -0.07 | 0.00 0.04 | -1.42 -1.45", "O3 | 1.49 0.69 -1.27 | 0.01 -0.01 0.01 | 0.00 0.01 | -1.42 -1.43", "O4 | -1.49 0.69 1.27 | -0.09 0.13 0.02 | 0.00 0.04 | -1.42 -1.44", "O5 | -1.16 1.14 -1.39 | -0.01 -0.01 0.03 | 0.00 0.00 | -1.43 -1.43", "O6 | 1.16 1.14 1.39 | -0.03 -0.01 0.02 | 0.00 0.00 | -1.43 -1.43", "Sc1 | -2.49 2.13 -0.01 | 0.00 0.02 -0.01 | 0.00 0.01 | 2.15 2.15", "Sc2 | 2.48 -2.84 -0.01 | 0.03 -0.01 -0.01 | 0.00 0.01 | 2.15 2.15", "Sc3 | -2.48 -2.84 0.01 | 0.04 0.04 0.03 | 0.00 0.07 | 2.15 2.13", "Sc4 | -2.47 -0.38 2.83 | 0.09 -0.05 -0.05 | 0.00 0.16 | 2.15 2.08", "Sc5 | 0.35 -2.84 2.48 | -0.03 0.10 -0.08 | 0.00 0.16 | 2.15 2.08", "O7 | -1.17 -1.88 3.53 | 0.01 -0.06 0.09 | 0.00 0.03 | -1.43 -1.45", "O8 | -3.75 1.15 3.52 | 0.00 0.01 0.00 | 0.00 0.00 | -1.43 -1.43", "O9 | 1.07 -4.11 3.98 | 0.00 0.01 0.00 | 0.00 0.00 | -1.43 -1.43", "Sc6 | -2.46 -2.83 4.92 | -0.01 0.00 0.01 | 0.00 0.01 | 2.15 2.15"]}, "curves_in_HSE06": {"columns": "x | Q in u½Å | the cell's energy in eV above its own minimum, of Zr_Sc(+1) | of Zr_Sc(0). Brackets mark a point that the curve leaves out, as one charge's electrons are changing their state there or before it, and a dash one that wasn't obtained.", "points": ["-1.50 | -3.52 | 2.612 | (3.019)", "-1.11 | -2.62 | 1.409 | (1.837)", "-0.74 | -1.73 | 0.607 | (1.049)", "-0.36 | -0.85 | 0.143 | (0.591)", "0.00 | 0.00 | 0.000 | (0.437)", "0.25 | 0.59 | 0.067 | (0.450)", "0.50 | 1.18 | 0.268 | 0.224", "0.75 | 1.76 | 0.599 | 0.059", "1.00 | 2.35 | 1.061 | 0.000", "1.39 | 3.27 | 2.034 | 0.154", "1.76 | 4.15 | 3.268 | 0.610", "2.15 | 5.05 | 4.820 | 1.407", "2.55 | 5.99 | 6.740 | 2.606"]}, "host_crystal": {"primitive_cell_Å": ["4.9169 4.9169 4.9169", "4.9169 -4.9169 -4.9169", "-4.9169 4.9169 -4.9169"], "supercell_matrix": [[1, 2, 1], [-2, -1, -1], [-1, 0, 1]], "nearest_image_Å": 13.9, "means_over_directions_in_r²SCAN": {"optical_permittivity": 4.26, "static_permittivity": 15.6, "mean_longitudinal_optical_phonon_meV": 87}, "masses_of_one_band_and_valley_in_HSE06": {"electron": {"density_of_states": 1.1, "harmonic_mean": 1.1}, "hole": {"density_of_states": 6.8, "harmonic_mean": 1.6}}}, "notes_on_the_results": {"notes_with_values_in_HSE06_unless_they_name_another_method": ["Zr_Sc(0) is never the lowest charge (a negative U), by at least 0.02 eV: +1 and -1 are equal at 5.21 eV from the valence band's edge."]}, "run_times": ["HSE06 relaxation and search for lower electronic states in our DFT code, 3 runs (160 atoms): 25 to 28 s each on one H100.", "HSE06 in our DFT code: both charges' relaxations, the points of both curves, and the searches for lower electronic states (160 atoms): 287 s on one H100.", "HSE06 relaxation of the perfect supercell, and band edges in the primitive cell, in our DFT code (160 atoms): 14 s on one H100.", "HSE06 electron–phonon couplings with the band edges in our DFT code (160 atoms): 108 s on one H100.", "DD-r²SCAN in our DFT code: both charges' relaxations, the points of both curves, and the searches for lower electronic states (160 atoms): 253 s on one H100.", "DD-r²SCAN relaxation of the perfect supercell, and band edges in the primitive cell, in our DFT code (160 atoms): 17 s on one H100.", "HISS in our DFT code: both charges' relaxations, the points of both curves, and the searches for lower electronic states (160 atoms): 249 s on one H100.", "HISS relaxation of the perfect supercell, and band edges in the primitive cell, in our DFT code (160 atoms): 27 s on one H100.", "r²SCAN in our DFT code: both charges' relaxations, the points of both curves, and the searches for lower electronic states (160 atoms): 997 s on 32 vCPUs (AMD EPYC 9755).", "r²SCAN relaxation of the perfect supercell, and band edges in the primitive cell, in our DFT code (160 atoms): 42 s on 32 vCPUs (AMD EPYC)."]}